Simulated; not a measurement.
{"formula": "CaBrF", "space_group": "P4/nmm", "property": "spin–orbit splittings at the band edges", "method": {"name": "r²SCAN with spin–orbit coupling", "program": "dft", "known_error": "In our tests on 11 semiconductors with no atom heavier than tellurium, r²SCAN's split-off energies were typically 5% under the measured ones (in Carrier and Wei, arXiv:cond-mat/0403409), while its gaps are usually too narrow, and its spin splittings have had only one test against measurement (Sakano et al., arXiv:1205.3005)."}, "notes": ["The bands, and so the gap, were made self-consistent with spin–orbit coupling, with no atom moved.", "The crystal has an inversion, which with time reversal keeps every level twofold, so no band's spins are split.", "The remaining notes are on the crystal's structure and ground state.", "The gap of a halide in r²SCAN+rVV10 is typically 25 to 35% too narrow, by our tests."], "values": {"r²SCAN_gap_without_the_coupling_eV": 5.75, "r²SCAN_gap_with_the_coupling_eV": 5.63, "valence_top_at": "Γ", "conduction_bottom_at": "Γ", "valence_spin_splitting_meV": 0, "valence_spin_splitting_coefficient_α_eV_Å": 0, "conduction_spin_splitting_meV": 0, "conduction_spin_splitting_coefficient_α_eV_Å": 0}, "structure": {"origin_choice": 2, "cell": {"a": 3.855, "c": 7.993}, "sites": [["Ca", "2c", 0.25, 0.25, 0.1642], ["Br", "2c", 0.25, 0.25, 0.6665], ["F", "2a", 0.75, 0.25, 0]], "relaxed_in": "r²SCAN+rVV10", "starting_structure": "a calculated one, made by putting other elements into a structure from the Materials Project or the Crystallography Open Database and relaxing it with the learned potential PET-OMat"}, "ground_state": {"method": "r²SCAN+rVV10", "program": "dft", "energy_above_hull_meV_per_atom": 0, "magnetic_order": "none"}, "notes_on_the_results": {"notes": ["Without the coupling, neither edge is a threefold level that lies clear of the other bands, so no split-off energy is given."]}, "run_times": {"this_property": ["r²SCAN single point, 2 runs (6 atoms): 3 s (72 k-points) and 5 s (294 k-points) on 4 vCPUs (AMD EPYC).", "r²SCAN single point with band energies, 2 runs (6 atoms, 72 k-points): 4 s (bands at 10 k-points) and 8 s (bands at 70 k-points) on 4 vCPUs (AMD EPYC).", "r²SCAN+SOC single point with band energies (6 atoms, 72 k-points, with a search for the band edges over many further k-points): 8 s on 16 vCPUs (AMD EPYC).", "Together these used 3.5 vCPU-minutes."]}}